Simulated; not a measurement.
{"formula": "LiPaCS", "space_group": "R-3m", "property": "spin–orbit splittings at the band edges", "method": {"name": "r²SCAN with spin–orbit coupling", "program": "dft", "known_error": "In our tests on 11 semiconductors with no atom heavier than tellurium, r²SCAN's split-off energies were typically 5% under the measured ones (in Carrier and Wei, arXiv:cond-mat/0403409), while its gaps are usually too narrow, and its spin splittings have had only one test against measurement (Sakano et al., arXiv:1205.3005)."}, "notes": ["The bands, and so the gap, were made self-consistent with spin–orbit coupling, with no atom moved.", "The crystal has an inversion, which with time reversal keeps every level twofold, so no band's spins are split.", "Coordinates of k are in the reciprocal axes of the conventional cell.", "The remaining notes are on the crystal's structure and ground state.", "Few compounds of Pa have been made, so a missing competing phase is likelier than usual."], "values": {"r²SCAN_gap_without_the_coupling_eV": 0.62, "r²SCAN_gap_with_the_coupling_eV": 0.58, "valence_top_at": "near k = (0.33, 0.33, 0.5)", "conduction_bottom_at": "Γ", "valence_spin_splitting_meV": 0, "valence_spin_splitting_coefficient_α_eV_Å": 0, "conduction_spin_splitting_meV": 0, "conduction_spin_splitting_coefficient_α_eV_Å": 0}, "structure": {"cell": {"a": 3.943, "c": 30.021}, "sites": [["Li", "6c", 0, 0, 0.1957], ["Pa", "6c", 0, 0, 0.381], ["C", "6c", 0, 0, 0.3035], ["S", "6c", 0, 0, 0.1124]], "relaxed_in": "r²SCAN", "starting_structure": "a calculated one from the Alexandria database"}, "ground_state": {"method": "r²SCAN", "program": "dft", "energy_above_hull_meV_per_atom": 4, "magnetic_order": "none"}, "notes_on_the_results": {"notes": ["Without the coupling, neither edge is a threefold level that lies clear of the other bands, so no split-off energy is given.", "The remaining notes are on the crystal's structure and ground state.", "At its size, the gap in r²SCAN is typically 20 to 40% too narrow, by our tests, and can be under half the real one."]}, "run_times": {"this_property": ["r²SCAN+SOC single point with band energies (8 atoms, 121 k-points, with a search for the band edges over many further k-points): 9 s on 16 vCPUs (Intel Xeon)."]}}